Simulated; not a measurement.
{"formula": "Ba2Sn2As2P", "space_group": "C2/m", "property": "optical response and colour of a metal", "method": {"name": "r²SCAN+rVV10", "program": "dft", "known_error": "In our tests on 21 metals, its reflectance near 633 nm missed the measured one by 4 percentage points in the median, but by 19 to 28 in copper, TiN and AuAl₂, and in an earlier test by 38 in VN."}, "notes": ["The spectrum is that of independent particles, without local fields or spin–orbit coupling. The free electrons' damping isn't calculated, but taken as 0.1 eV. The transitions between bands are smeared by 0.1 eV, and their lifetimes, which would smooth peaks and dips, are left out.", "A reflectance is a flat surface's at normal incidence, and the colour is that of its mirror reflection in daylight. They and ε are means over polarisations. The film is free-standing and has that mean ε, and the sunlight is AM1.5G. The sphere is far smaller than the wavelength, and a value for a range is a mean over photon energy.", "The lowest plasmon is taken as the first energy at which ε₁ rises through zero with an ε₂ under 2, or under 5 if that zero is sharp. The strongest peak of energy loss can lie far higher. Over 8 eV ε₁ often grazes zero, so the plasmon can be many eV wide, and another zero could have counted. Its energy hasn't been tested against measurement."], "values": {"unscreened_plasma_energy_of_free_electrons_eV": 2.06, "least_unscreened_plasma_energy_over_polarisations_eV": 1.07, "polarisation_of_plasmon_and_onset": "in the direction in which the crystal conducts best", "lowest_plasmon_eV": 11.49, "interband_onset_eV": null, "reflectance_percent": {"450 nm": 43, "550 nm": 41, "633 nm": 39, "650 nm": 39}, "permittivity_at_633_nm": {"ε1": 12, "ε2": 11}, "interband_ε2": {"0.5 eV": 8.0, "0.75 eV": 6.1, "1 eV": 5.9, "1.25 eV": 8.9, "1.5 eV": 8.8, "2 eV": 11, "3 eV": 17, "5 eV": 8.9}, "colour_CIELAB": {"L*": 70, "a*": 1, "b*": -2, "C*": 2}, "sunlight_absorbed_by_an_opaque_piece_percent": 61, "daylight_through_a_10_nm_film_percent": 33, "width_of_hyperbolic_range_eV": 0.22, "absorption_of_a_small_sphere_in_water_um2_per_um3": {"400 to 700 nm": 8.9, "700 to 1350 nm": 3.7}, "mean_interband_ε2_from_800_to_2500_nm": 7.2}, "structure": {"cell": {"a": 12.78, "b": 4.038, "c": 9.207, "beta": 119.86}, "sites": [["Ba", "4i", 0.4498, 0, 0.6969], ["Sn", "4i", 0.2301, 0, 0.1265], ["As", "4i", 0.1732, 0, 0.6495], ["P", "2a", 0, 0, 0]], "relaxed_in": "r²SCAN+rVV10", "starting_structure": "a calculated one from the Alexandria database"}, "ground_state": {"method": "r²SCAN+rVV10", "program": "dft", "energy_above_hull_meV_per_atom": 81, "magnetic_order": "none"}, "notes_on_the_results": {"notes": ["The free electrons' plasma energy is 2.06 eV (2.9 along b, 1.8 at 14° from a and 1.1 at 15° from c). The plasmon is given for light polarised in the direction in which the crystal conducts best. That polarisation's ε₁ first rises through zero at 0.71 eV, but with an ε₂ of 9.7 that is too damped to count as a plasmon. The lowest zero that is sharp, or has little loss, is the plasmon at 11.49 eV.", "Up to 8 eV, the mean ε₂ of the transitions between bands has local peaks of 9.2 at 0.4 eV, 13 at 2.2 eV and 18 at 3.1 eV. For light polarised in the direction in which the crystal conducts best, the ε₂ of the transitions between bands is already over 1 at 0.3 eV, the lowest energy that is looked at, so no onset is given. A clear window, in which it stays under 1 just above the plasmon, is looked for only where the plasmon lies under 5 eV.", "At 633 nm, by axis, ε is 9.7 + 5.4i at 19° from c, 13 + 19i at 49° from a and 14 + 8.6i along b. Depending on the polarisation, the reflectance runs from 30 to 48%, a contrast of 18 points.", "The absorption of a small sphere of it in water has no strong, clear peak between 0.5 and 5 eV, but rises to 59 μm² per μm³ by 5 eV. The sphere's plasmon needs ε₁ near −3.5 and a small ε₂.", "From 0.32 eV to 0.54 eV the crystal is hyperbolic: ε₁ is negative for one polarisation and positive for another, and in both larger in size than ε₂. The loss matters least at 0.40 eV, where ε is −32 + 19i along b and 12 + 7.6i nearly perpendicular to the ab plane. Its lower end is set by the positive ε₁, and just beyond it ε is 9.7 + 10i at 10° from c. Its upper end is set by the negative ε₁, and just beyond it ε is −10 + 10i along b."]}, "run_times": {"this_property": ["r²SCAN+rVV10 single point with independent-particle optics (7 atoms, 288 k-points, 109 bands, k·p interpolation between the k-points): 38 s on 16 vCPUs (Intel Xeon)."]}}